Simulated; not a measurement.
{"step": "Mo(CH2CHCH2)2* → Mo(CH2CHCH2)(CH2CHCH)* + H*", "face": "Mo(110)", "about": "Part of a network of reactions for the thermal atomic layer deposition of Mo on itself. The slab was cut from the crystal at rev-vdW-DF2's lattice (a = 3.149 Å), and is 6.7 Å thick, with its lowest 50% of atoms held. In rev-vdW-DF2's tests of this slab with Cl, CO and an adatom, a finer k-mesh than the energies' moved an energy of adsorption by up to 0.03 eV (1.5%), a wider cell (where the site was the same) by 0.02 eV (0.8%), and more held layers by 0.02 eV (0.9%), where the percentages are of those energies' mean size. ", "method": "Plane-wave PAW DFT in our DFT code. rev-vdW-DF2 made the structures and vibrations, from starts that learned potentials proposed, and r²SCAN+rVV10, optB88-vdW and RPBE are single points on those structures. optB88-vdW is close kin to rev-vdW-DF2, so their agreement shows little, and RPBE has no dispersion, so it binds large fragments too weakly. A star marks what is adsorbed. Each fragment is alone in its cell on a clean face, where a film that grows is crowded and rough. Energies are electronic, with no zero-point energy unless they say so. The slab is Mo64, with its lowest 32 atoms held, in a cell of 1.12 nm² by 22.5 Å, with a dipole correction. Its k-mesh is 2×2 shifted for structures and 3×3 for energies, which are extrapolated from a Gaussian smearing of 0.2 eV. Each energy had a search for lower electronic states. rev-vdW-DF2's also tested for a magnet, and the other methods have spin only where it found one. Wavenumbers are with the slab held still, so by the reduced mass the stretch of a bond to one of its atoms is too low, by up to about half where that atom is much the lighter. Reactants and products are each at their lowest found, and apart, from runs that aren't among those timed here. Atoms count as bonded within 1.22 times the sum of their covalent radii plus 0.1 Å, and hollows of different stacking aren't told apart.", "search": "The learned potential PET-MAD began 18 scans and 40 guesses with the bonds half made, and refined the lowest, which it also tried at 24 other places. Another learned potential climbed from 32 copies of the lowest tops. DFT tried 1 of the lowest paths, and a lower one may exist. Moves between sites and conformers are taken to be faster than the step. One calculator jumped between all these structures, which is the likely cause of any warning on its trajectory's energy.", "known_errors": ["Against 15 barriers of small molecules on Ru, Rh, Ir and NiAl, derived from measurements (three are those of functionals that match molecular beams, one of them RPBE), the mean absolute error was 0.41 eV (46% of the mean size) in rev-vdW-DF2, 0.50 (55%) in r²SCAN+rVV10, 0.35 (39%) in optB88-vdW and 0.16 (18%) in RPBE. On average rev-vdW-DF2 put the 7 from the gas 0.56 eV (77%) too low, the 5 splittings on the surface 0.29 eV (31%) too low and the 3 recombinations 0.28 eV (22%) too high. In rev-vdW-DF2, 29 differences between them of over 0.2 eV (0.87 on average) were 58% off, and 86% had the right sign. So rev-vdW-DF2 missed our pass mark (0.2 eV and 25%, with differences under 50% off and 85% right in sign). RPBE met it. Trends between faces are barely tested. No measured case had a halogen, a precursor or a large ligand, or was on Mo or a silicide.", "In all 26 whole reactions that were checked against tabulated enthalpies (of metal halides, carbonyls and RuO₄), all four methods put the way from the gaseous precursor to the film too far uphill, by a mean 1.6 to 1.9 eV a molecule (47% to 57% of the mean size). Their spread doesn't show this error, and how it's shared among the steps is unknown.", "A random 162 steps were searched again on PET-MAD alone, about three times as hard and from another seed. In rev-vdW-DF2 its top was over 0.1 eV lower (about 14% of a typical barrier) in 24, and that much higher in 11. Only 10 of the lower ones were converged saddles that lead to the products, and those were at most 0.5 eV lower.", "As a test of the program alone, VASP made r²SCAN+rVV10 single points on the same structures for 1099 steps of smaller fragments without spin. Its barriers differed from our DFT code's by a mean 0.004 eV (0.6% of their mean size), and by at most 0.03."], "outcome": "The top is a saddle that was converged on DFT's forces, with a negative curvature along its mode. DFT relaxations from its two sides gave the structures before and after it. Those could stop at 0.05 eV/Å, so either may be a shelf and no true minimum.", "top_above_the_reactants_eV": {"rev-vdW-DF2": 0.62, "r²SCAN+rVV10": 0.68, "optB88-vdW": 0.65, "RPBE": 0.66, "range": "0.06 eV, 9% of their mean size (0.06 eV without RPBE)"}, "reaction_energy_eV": {"rev-vdW-DF2": -0.03, "r²SCAN+rVV10": -0.04, "optB88-vdW": -0.09, "RPBE": -0.26, "range": "0.23 eV, 219% of their mean size (0.06 eV without RPBE)", "signs": "too near zero to tell"}, "rates": {"about": "By transition-state theory, at kT/h over the highest in free energy of the top and the two sides, with no tunnelling, diffusion or count of equivalent paths. Where two fragments meet, a constant is per site, and is to be multiplied by both coverages. The adsorbate's atoms vibrate harmonically on a rigid slab, with imaginary modes and those under 50 cm⁻¹ raised to that, which understates the entropy of what is loosely bound.", "°C": [200, 300, 400], "forward": {"rev-vdW-DF2_zero_point_change_to_the_top_eV": -0.15, "rev-vdW-DF2_prefactor_over_the_top_at_300_°C_per_s": "1.1e+13", "log10_rate_constant_per_s": {"rev-vdW-DF2": [7.9, 8.9, 9.6], "r²SCAN+rVV10": [7.3, 8.4, 9.1], "optB88-vdW": [7.6, 8.7, 9.4], "RPBE": [7.5, 8.6, 9.3], "range": [0.6, 0.5, 0.5], "range_without_RPBE": [0.6, 0.5, 0.5]}}, "backward": {"rev-vdW-DF2_zero_point_change_to_the_top_eV": -0.06, "rev-vdW-DF2_prefactor_over_the_top_at_300_°C_per_s": "7.9e+12", "log10_rate_constant_per_s": {"rev-vdW-DF2": [6.6, 7.8, 8.5], "r²SCAN+rVV10": [5.9, 7.2, 8.0], "optB88-vdW": [5.7, 7.0, 7.9], "RPBE": [3.7, 5.4, 6.5], "range": [2.9, 2.4, 2.0], "range_without_RPBE": [0.9, 0.8, 0.6]}}}, "in_rev-vdW-DF2": {"apart": {"Mo(CH2CHCH2)2*": "Mo to 4 Mo; C to 2 Mo (×4); C to 1 Mo (×2)", "Mo(CH2CHCH2)(CH2CHCH)*": "Mo to 4 Mo; C to 1 Mo (×2); C to 3 Mo (×2); H to 1 Mo (×4); C to 2 Mo", "H*": "H to 3 Mo"}, "along_the_path": {"before": {"eV_against_the_top_on_the_structures_mesh": -0.58, "parting_C2–H3_Å": 1.14, "bonded": "Mo to 4 Mo; C to 3 Mo; C to 1 Mo (×2); C to 2 Mo (×3)"}, "top": {"eV_against_the_top_on_the_structures_mesh": 0.0, "parting_C2–H3_Å": 1.68, "bonded": "Mo to 4 Mo; C to 3 Mo; H to 1 Mo; C to 1 Mo (×2); C to 2 Mo (×3)"}, "after": {"eV_against_the_top_on_the_structures_mesh": -0.9, "parting_C2–H3_Å": 3.09, "bonded": "Mo to 4 Mo; C to 3 Mo; H to 3 Mo; H to 1 Mo; C to 1 Mo (×2); C to 2 Mo (×3)"}}, "at_the_top": {"bonds_to_the_slab_Å": {"Mo1–Mo(s)": [2.39, 2.43, 2.81, 2.85], "C2–Mo(s)": [2.18, 2.26, 2.39], "H3–Mo(s)": [1.81], "C5–Mo(s)": [2.16], "C7–Mo(s)": [2.33, 2.4], "C10–Mo(s)": [2.33, 2.4], "C13–Mo(s)": [2.13], "C15–Mo(s)": [2.33, 2.37]}, "own_bonds_Å": {"Mo1–C5": 2.59, "C2–C5": 1.47, "C5–C7": 1.47, "Mo1–C13": 2.43, "C10–C13": 1.49, "C13–C15": 1.5}, "bader_charge_e": -2.15, "bader_charges_e": {"Mo1": 0.21, "C2": -0.51, "C5": -0.24, "C7": -0.34, "C10": -0.38, "C13": -0.29, "C15": -0.39}, "work_function_eV": {"clean": 4.84, "with_it": 3.86}, "d_band_centre_of_the_bonded_atoms_when_clean_eV": -0.21, "largest_move_of_a_slab_atom_Å": 0.16, "wavenumbers_cm-1": "975i 100 116 144 159 211 218 234 295 309 332 347 377 386 452 464 491 548 568 649 671 690 740 787 821 937 945 947 971 976 1005 1008 1053 1066 1132 1149 1190 1247 1284 1309 1324 1582 2596 2616 2622 2638 2647 2697 2856 2904 2995", "structure_Å": "Mo1 0.00 0.00 1.88; C2 -3.34 0.59 1.63; H3 -4.72 1.53 1.83; H4 -3.54 -0.41 2.12; C5 -2.22 1.27 2.27; H6 -1.73 0.81 3.17; C7 -2.04 2.72 2.01; H8 -2.99 3.31 2.16; H9 -1.20 3.16 2.55; C10 3.28 -0.77 1.94; H11 4.16 -1.43 2.21; H12 3.41 0.23 2.39; C13 1.96 -1.38 2.28; H14 1.43 -1.03 3.21; C15 1.80 -2.82 1.89; H16 0.89 -3.27 2.33; H17 2.70 -3.45 2.18; Mo(s) -0.86 -1.27 0.04; Mo(s) -1.79 1.33 0.16; Mo(s) 1.87 -1.28 0.15; Mo(s) 0.93 1.32 0.06; Mo(s) -3.57 -1.21 0.07; Mo(s) -4.60 1.36 0.03; Mo(s) -2.74 3.88 0.03; Mo(s) 4.61 -1.32 0.02; Mo(s) 2.82 -3.86 0.02"}}, "run_times": ["a search for a fragment's poses with the learned potential PET-MAD (81 atoms): 335 s on 16 vCPUs (Intel Xeon).", "a search for a step's saddles with the learned potential PET-MAD (81 atoms): 736 s on 16 vCPUs (AMD EPYC).", "rev-vdW-DF2 search for a saddle and its ends in our DFT code, with the learned potential PET-MAD choosing the steps (81 atoms): 651 s on 16 vCPUs (AMD EPYC).", "rev-vdW-DF2 relaxation of a slab in our DFT code (64 atoms): 29 s on 16 vCPUs (AMD EPYC).", "rev-vdW-DF2 single point on a slab in our DFT code, with a search for lower electronic states, 3 runs (64 to 81 atoms): 19 to 410 s each on 16 vCPUs (AMD EPYC).", "r²SCAN+rVV10 single point on a slab in our DFT code, with a search for lower electronic states, 2 runs (64 to 81 atoms): 123 to 205 s each on 16 vCPUs (AMD EPYC).", "optB88-vdW single point on a slab in our DFT code, with a search for lower electronic states, 2 runs (64 to 81 atoms): 37 to 53 s each on 16 vCPUs (AMD EPYC).", "RPBE single point on a slab in our DFT code, with a search for lower electronic states, 2 runs (64 to 81 atoms): 32 to 61 s each on 16 vCPUs (AMD EPYC).", "searches for saddles and their ends with a learned potential, and not DFT (81 atoms): 11 s on one shared H100.", "rev-vdW-DF2 force constants of an adsorbate by finite differences in our DFT code, 3 runs (81 atoms): 550 to 948 s each on 16 vCPUs (AMD EPYC)."]}